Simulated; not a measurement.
{"formula": "MgNb4VO12", "space_group": "P1", "property": "band gap and magnetic moments under pressure", "method": {"name": "r²SCAN+U (U = 1 eV on V), from cells of slightly less and more volume with the shape and atoms relaxed, at 0 K", "program": "dft", "known_error": "In our tests of r²SCAN on nine mostly stiff crystals without moments, the gap's dE/d ln V was on average 1.0 eV from the measured one and its dE/dP 7 meV per GPa, though a soft crystal's error per GPa can be many times that, and those tests say nothing of a magnet's slopes."}, "notes": ["The remaining notes are on the crystal's structure and ground state.", "In our tests on oxides, the gap in r²SCAN with a U missed measured ones by 0.5 eV on average, and was about as often too wide as too narrow.", "r²SCAN+U can choose the wrong magnetic order, or give one to a crystal that really has none."], "caution": "Some of these results are doubtful; see the notes after them.", "values": {"gap_slope_with_pressure_meV_per_GPa": 0.5, "gap_slope_with_log_volume_eV": -0.05, "least_direct_gap_slope_with_log_volume_eV": null, "log_moment_slope_with_log_volume": 0.25, "hydrostatic_bulk_modulus_GPa": 106}, "structure": {"cell": {"a": 5.144, "b": 5.516, "c": 7.707, "alpha": 84.37, "beta": 89.74, "gamma": 89.84}, "sites": [["Mg", "1a", 0, 0.0004, -0.0003], ["Nb", "1a", 0.0062, 0.4387, 0.7104], ["Nb", "1a", 0.0103, 0.4079, 0.2345], ["Nb", "1a", 0.5074, 0.9383, 0.7113], ["Nb", "1a", 0.5068, 0.9095, 0.2382], ["V", "1a", 0.5098, 0.5132, 0.0121], ["O", "1a", 0.118, 0.3952, 0.4576], ["O", "1a", 0.1957, 0.0817, 0.7796], ["O", "1a", 0.1991, 0.7046, 0.1333], ["O", "1a", 0.3088, 0.1957, 0.1355], ["O", "1a", 0.3182, 0.5809, 0.7799], ["O", "1a", 0.3958, 0.8981, 0.4614], ["O", "1a", 0.6402, 0.8704, 0.956], ["O", "1a", 0.6855, 0.5759, 0.2507], ["O", "1a", 0.7042, 0.2056, 0.6575], ["O", "1a", 0.8116, 0.7074, 0.6532], ["O", "1a", 0.8262, 0.0775, 0.2429], ["O", "1a", 0.8781, 0.3741, 0.9553]], "relaxed_in": "r²SCAN+U (U = 1 eV on V)", "starting_structure": "a calculated one from the Materials Project"}, "ground_state": {"method": "r²SCAN+U", "program": "dft", "energy_above_hull_meV_per_atom": 65, "band_gap_eV": 0.54, "magnetic_order": "antiferromagnetic"}, "notes_on_the_results": {"notes": ["With 2% less and more volume (steps of 0.02 in ln V), and the shape and atoms relaxed, in the same magnetic order, the pressure changes by +2.19 and −2.07 GPa, which is a bulk modulus of 106 GPa. Each 1% of volume changes a by 0.36%, b by 0.25% and c by 0.36%, and the angles too.", "The r²SCAN+U gap changes by +4 meV when squeezed and by +2 meV when stretched, so dE/d ln V is −0.05 eV and dE/dP is 0.5 meV per GPa. The two sides differ, so that slope is rough.", "The least direct gap is given no slope, since the cell folds the bands of a smaller one.", "The integral of the spin density's size, which is 0.16 μB per atom, changes by −0.49% when squeezed and by +0.51% when stretched, so d ln m/d ln V is 0.25.", "A slope of under 1 eV in the volume is within the method's error, so even its sign is unsure."]}, "run_times": {"this_property": ["r²SCAN+U relaxation in a fixed cell, 11 runs (36 atoms, 96 k-points, spin-polarised): from 3.9 min (4 steps) to 7.1 min (6 steps) on 16 vCPUs (AMD EPYC), summing to 61 min.", "r²SCAN+U single point with band energies, 3 runs (36 atoms, 96 k-points, bands at 44 k-points, spin-polarised): 83 to 96 s each on 16 vCPUs (AMD EPYC), summing to 4.5 min.", "Together these used 18 vCPU-hours."]}}